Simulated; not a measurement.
{"formula": "Rb3AmO4", "space_group": "P2/c", "property": "refractive index and optical absorption", "method": {"name": "r²SCAN by independent particles, moved to HSE06's gap, without excitons, local fields, phonons or spin–orbit coupling", "program": "dft", "known_error": "We have no test on magnets, and in our tests on 54 other crystals with direct gaps over 1.2 eV, it missed the refractive index measured below the gap by 3% on average."}, "notes": ["Spin–orbit coupling, which is left out, splits a partly filled f shell, and may change the gap and this spectrum markedly.", "The onsets share the error of HSE06's gap. We have no test on such magnets, and in our tests on four magnetic dioxides of actinides HSE06 missed the measured gap by 0.3 eV on average.", "Coordinates of k are in the reciprocal axes of the conventional cell.", "The remaining notes are on the crystal's structure and ground state.", "Nearly all the compounds of Am from which the hull is built are copies of like elements' compounds, so a missing competing phase is likelier than usual.", "A partly filled 5f shell has several states in r²SCAN, and a calculation can end in one that is up to 0.1 eV per atom above the lowest, with another gap and another ranking of the magnetic orders. In our tests against measurement, r²SCAN bound trivalent americium too weakly, by about 0.8 eV for each Am atom, and tetravalent by 0.4. So it can make americium divalent where it really isn't.", "r²SCAN puts the filled 5f levels of americium too high and the empty ones too low, so the real gap may be much wider than r²SCAN's, as it was by 1.5 to 2 eV in our tests of three dioxides.", "r²SCAN can choose the wrong magnetic order, or give one to a crystal that really has none."], "caution": "Some of these results are doubtful; see the notes after them.", "structure": {"cell": {"a": 6.822, "b": 7.771, "c": 6.289, "beta": 108.42}, "sites": [["Rb", "2e", 0, 0.1166, 0.25], ["Rb", "2e", 0, 0.6372, 0.25], ["Rb", "2f", 0.5, 0.3886, 0.25], ["Am", "2f", 0.5, 0.8935, 0.25], ["O", "4g", 0.302, 0.2942, 0.5732], ["O", "4g", 0.3273, 0.0864, 0.0089]], "relaxed_in": "r²SCAN", "starting_structure": "a guess, made by putting other elements into another crystal's structure, with its cell estimated from like compounds, by learned potentials and a fit to DFT's volumes"}, "values": {"refractive_index_at_long_wavelengths": 1.99, "electronic_permittivity": 3.96, "refractive_index_at_589_nm": 2.42, "refractive_index_at_589_nm_by_polarisation": {"nearly perpendicular to the bc plane": 1.94, "along b": 2.25, "at 3° from c": 2.96}, "birefringence_at_long_wavelengths": 0.289, "birefringence_at_589_nm": 1.019, "abbe_number": null, "onset_of_direct_absorption_at_1_per_μm_eV": 2.21, "onset_above_band_gap_eV": 0.17, "onset_of_direct_absorption_at_10_per_μm_eV": 2.22, "direct_absorption_at_589_nm_per_μm": 0, "efficiency_of_an_ideal_solar_cell_0.5_μm_thick_by_direct_absorption_percent": 16.7}, "ground_state": {"method": "r²SCAN", "program": "dft", "energy_above_hull_meV_per_atom": 0, "magnetic_order": "ferromagnetic", "kind_of_order_is_decided_in_this_method": false}, "notes_on_the_results": {"notes": ["Every transition is moved up by 1.56 eV, which makes the least direct gap 2.21 eV, as in HSE06. The band gap in HSE06 is 2.04 eV, and without phonons nothing is absorbed between the two.", "The transition across r²SCAN's least direct gap, at the zone-boundary point k = (0.5, 0, 0), is weak: its Kane energy 2|p|²/m is 0.09 eV, as a mean over polarisations. That is summed over the 2 transitions within about 0.03 eV of the lowest. No transition at that point up to 3.0 eV higher has a mean Kane energy of 1 eV. But absorption is strong just above that gap, so the transition across the least direct gap doesn't describe the edge.", "The polarisations' onsets lie close together: their spread, from where one reaches 1 per μm to where all do, is 0.08 eV.", "Up to 9 eV, the mean ε₂, smoothed by 0.1 eV, has 5 peaks, of which the lowest in energy and the most prominent are 3.1 at 2.3 eV, 1.6 at 3.3 eV, 4.0 at 6.4 eV and 2.1 at 7.7 eV.", "The mean index doesn't rise from 656 nm to 486, where it is 2.20 and 1.91, so it has no Abbe number.", "Sunlight (AM1.5G) offers 13.7 mA/cm² above the band gap of 2.04 eV, of which a film 500 nm thick on a mirror, with no reflection at its front, absorbs 10.4 by direct transitions. With only the radiative loss of a perfect absorber with that gap, a film's efficiency would be 16.7%. That is as uncertain as the absorption near the edge.", "The shift exceeds the gap that it corrects, so the strength of the absorption near the edge is uncertain. Where that absorption is strong, the index is uncertain too, even at long wavelengths. In a magnet one shift for all transitions is crude, and those within an ion's own shell, which colour many such crystals, are missing. With Am, spin–orbit coupling could lower the edge by anything from almost nothing to about 1.2 eV, and no value from this spectrum is corrected for that. If p, d or f levels of Am form a band edge, spin–orbit coupling mixes them, which can brighten a weak or forbidden transition, though not one that parity forbids. r²SCAN misplaces the f levels of Am, so the transitions from or to them are unreliable.", "The remaining notes are on the crystal's structure and ground state.", "The ground state's moments on americium are the spins alone, without the orbital moments that spin–orbit coupling brings. The real moments on americium, and their order, may be quite different, or they may vanish.", "The magnetic order is undecided, since the lowest states are too close to rank with confidence."]}, "run_times": {"this_property": ["HSE06 single point with band energies (16 atoms, 24 k-points, bands at 7 k-points, spin-polarised): 7.2 min on 16 vCPUs (Intel Xeon).", "PBEsol+U single point, 2 runs (16 atoms, 8 k-points, spin-polarised): 15 to 22 s each on 4 vCPUs (Intel Xeon).", "PBEsol+U search for the lowest filling of the orbitals (16 atoms, 8 k-points, spin-polarised, light settings): 70 s on 4 vCPUs (Intel Xeon).", "HSE06 single point (16 atoms, 24 k-points, spin-polarised): 3.7 min on 16 vCPUs (Intel Xeon).", "r²SCAN single point with independent-particle optics, 2 runs (16 atoms, 120 k-points, spin-polarised): 63 s (1 k-point for the optics, 47 empty bands) and 12 min (86 empty bands, k·p interpolation between the k-points) on 16 vCPUs (Intel Xeon).", "Together these used 6.5 vCPU-hours."]}}